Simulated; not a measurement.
{"formula": "Na2S", "space_group": "Fm-3m", "property": "relaxed structure and ground state", "method": {"name": "r²SCANh", "program": "dft", "in_general": "The crystal is relaxed with density functional theory in a plane-wave PAW code, using r²SCANh, a hybrid of r²SCAN with a tenth of exact exchange, with spin. DFT starts from a learned potential's guess (PET-MAD or PET-OMat) where that lies near the starting structure, and from the starting structure too where the guess goes far. A few collinear magnetic orders are tried wherever a moment survives, and the relaxation keeps the starting symmetry unless such an order lowers it. All this is at 0 K, for perfectly ordered crystals, without zero-point energy, spin–orbit coupling, a Hubbard U or long-range dispersion forces. Here r²SCAN relaxes each crystal first and searches its magnetic orders. r²SCANh then relaxes it again on a coarser k-mesh, and its energy is corrected to the usual mesh by the change that r²SCAN shows between the two. That leaves an error of about 2 meV per atom in an insulator, and up to 20 in a metal. Where both functionals give a crystal no moments and a gap of over 0.15 eV, and r²SCAN shows that the coarser mesh displaces its structure, that is corrected in the same way."}, "values": {"volume_Å3_per_atom": 22.99, "density_g_per_cm3": 1.88, "formation_energy_eV_per_atom": -1.289, "band_gap_eV": 3.65, "least_direct_gap_eV": 3.65, "magnetic_order": "none"}, "structure": {"cell": {"a": 6.509}, "sites": [["Na", "8c", 0.25, 0.25, 0.25], ["S", "4a", 0, 0, 0]], "relaxed_in": "r²SCANh", "starting_structure": "a measured one from the Crystallography Open Database", "before_relaxation": {"space_group": "Fm-3m", "cell": {"a": 6.547}, "sites": [["Na", "8c", 0.25, 0.25, 0.25], ["S", "4a", 0, 0, 0]]}}, "measured": ["Measured at an unlisted temperature: a = 6.547 Å (Bonneau et al., Inorganic Chemistry 31, 2127, 1992; COD 4344366). The relaxed volume is 1.7% smaller."], "notes_on_the_results": {"notes": ["Relaxed Na₂S: space group Fm-3m, 3 atoms in the primitive cell, 22.99 Å³ per atom, 1.88 g/cm³", "Neighbours: Na has 4 S at 2.82 Å [NaS₄ tetrahedron]. S has 8 Na at 2.82 Å [SNa₈ cube]. The shortest Na–Na distance is 3.25 Å.", "Formation energy: −1.289 eV per atom, from bcc Na (space group Im-3m) and orthorhombic S₈ (space group Fddd).", "Magnetism: no moments.", "r²SCAN had relaxed the crystal to 22.99 Å³ per atom.", "Band gap (r²SCANh): 3.65 eV, direct, at Γ. On this structure r²SCAN's gap is 3.09 eV, and direct."]}, "run_times": {"this_calculation": ["r²SCAN single point, 4 runs (3 atoms): from 3 s (5×5×5 k-mesh, spin-polarised) to 3 s (4×4×4 k-mesh) on 4 vCPUs (AMD EPYC), summing to 12 s.", "r²SCAN relaxation (3 atoms, 5×5×5 k-mesh, 3 steps): 3 s on 4 vCPUs (AMD EPYC).", "r²SCANh relaxation (3 atoms, 4×4×4 k-mesh, 2 steps): 5 s on 16 vCPUs (Intel Xeon).", "r²SCAN single point with band energies, 2 runs (3 atoms, 5×5×5 k-mesh): 3 s (bands at 47 k-points) and 3 s (bands at 9 k-points) on 4 vCPUs (AMD EPYC).", "r²SCANh single point with band energies (3 atoms, 4×4×4 k-mesh, bands at 1 k-point): 3 s on 16 vCPUs (AMD EPYC).", "Together these used 3.5 vCPU-minutes."]}}